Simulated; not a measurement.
{"material": "I4/mcm W₅Si₃(110) on Pm-3m Ti₃InN(110)", "family": "joints between two conductors", "design": {"substrate": "Ti3InN", "film": "W5Si3", "fit": 1}, "method": "One abrupt interface between two stoichiometric slabs in vacuum, at 0 K, with the film strained to the substrate. Indices are on the axes of each space group's standard setting. Each crystal was relaxed beforehand in r²SCAN+rVV10 in VASP. The learned potential PET-MAD ranked its faces and endings, and with D3 chose the arrangement, and but for magnetic metals and some other magnets set the film's thinning and inner displacements and each slab's far face, which DFT holds as they are. r²SCAN+rVV10 in our DFT code (PAW, 480 eV, dipole correction) relaxed up to 6 Å on each side of the interface, and the same atoms of each slab alone, for up to three pairs of endings. The values are those of the pair with the highest work of separation less the cost of its two cuts, which is the potential's less what the bare slabs gain in DFT.", "check_against_measurements": {"summary": "The works were compared with published values for 30 pairs. The 6 pairs of solid elements, whose values rest on estimated surface energies, were 0.27 J/m² off (root mean square), but the 24 of a metal on a carbide, nitride or boride, mostly measured as liquid drops and then raised by 28% (the median by which the solid metals' calculated surface energies exceed their liquids' measured surface tensions), were 1.3 J/m² too high on average, and their differences hardly beat predicting none (1.15 against 1.26 J/m²). The work functions of 41 faces, nearly all of elements, were 0.31 eV off, and 0.11 eV too low on average. Works between other compounds, and the distance, are unchecked. About a fifth of the library was added after this comparison: most of its magnets, ordered alloys and semimetals, every crystal of over 24 atoms, and those with Pr, Nd or a noble gas.", "properties": {"work of separation": {"bar": "missed, with an error in a change of 1.18 J/m², against a bar of 0.45 and 1.44 for predicting no change", "least_change_taken_as_resolved": "1.45 J/m²"}, "contact potential": {"bar": "missed, with an error in a change of 0.41 eV, against a bar of 0.30 and 0.82 for predicting no change", "least_change_taken_as_resolved": "0.45 eV"}}}, "warnings": ["Nothing tests how far the two crystals would react in time, or whether this interface could be grown. Other faces, endings or oxygen contents can give very different values."], "substrate": {"formula": "Ti3InN", "space_group": "Pm-3m", "lattice_lengths_A": [4.179, 4.179, 4.179], "face": "(110)", "cells_in_the_ending": 1, "outer_planes_before_relaxing": "Ti₂, TiInN at 1.5 Å, Ti₂ at 3.0 Å", "on_the_relaxed_bare_face": "each element's outermost atom lies at a depth of 0.0 Å for Ti, 1.2 Å for In and 1.5 Å for N", "bare_work_function_eV": 3.49}, "film": {"formula": "W5Si3", "space_group": "I4/mcm", "lattice_lengths_A": [9.595, 9.595, 4.925], "face": "(110)", "cells_in_the_ending": 1, "outer_planes_before_relaxing": "W₂Si, W₂ at 1.0 Å, W₂Si₂ at 2.4 Å", "on_the_relaxed_bare_face": "each element's outermost atom lies at a depth of 0.0 Å for Si and 0.3 Å for W", "note": "The lattice lengths are the unstrained crystal's, and the bare levels the strained film's.", "bare_work_function_eV": 4.7}, "fit": "3 cells of W₅Si₃(110) on 4 of Ti₃InN(110), with [1-11] along [1-11], in 98.8 Å² and 176 atoms; the film is strained by +0.6% and −2.0% in the plane and +0.6% along its normal", "values": {"work_of_separation_J_per_m2": 4.31, "shortest_distance_across_A": 2.47, "contact_potential_eV": 1.21}, "standard_errors": {}, "definitions": {"work_of_separation_J_per_m2": "The energy to part the interface into two relaxed slabs, with the film still strained.", "shortest_distance_across_A": "The shortest distance between an atom of the substrate and one of the film.", "contact_potential_eV": "The film's work function less the substrate's, on the bare faces that join."}, "search": ["the learned potential PET-MAD, with D3's dispersion, relaxed 72 placings of 9 pairs of endings, and has a work of separation of 4.53 J/m² for this one", "Ti₃InN ends, before relaxing and in one cell of its face, in Ti₂, TiInN at 1.5 Å, Ti₂ at 3.0 Å", "W₅Si₃ ends, before relaxing and in one cell of its face, in W₂Si, W₂ at 1.0 Å, W₂Si₂ at 2.4 Å"], "other_endings": ["in the same DFT with W₅Si₃ ending in Si, W₂Si at 1.0 Å, W₂ at 2.0 Å (the cut goes through a plane of Si₂, and leaves it partly filled, with Si), which ranks 0.20 J/m² behind: contact potential +1.49 eV and work of separation 4.18 J/m², with a bare work function of 4.98 eV for W₅Si₃ and Si–Ti nearest across (its joined cell's furthest atom, of Ti, moved 1.35 Å; less sure, for a rearranged joined cell)", "in the same DFT with W₅Si₃ ending in Si₂, W₂Si at 1.0 Å, W₂ at 2.0 Å, which ranks 0.31 J/m² behind: contact potential +1.32 eV and work of separation 4.04 J/m², with a bare work function of 4.81 eV for W₅Si₃ and Si–Ti nearest across (its joined cell's furthest atom, of Ti, moved 1.00 Å)"], "bonding": "shortest distance across 2.47 Å (W–Ti, the film's atom first); contacts within 1.17 times their covalent radii and 0.7 Å of both atoms' shortest: W–Ti 21.3 per nm² at 2.47–3.24 Å, Si–Ti 7.1 per nm² at 2.49–2.82 Å, W–In 2.0 per nm² at 3.13–3.28 Å", "structure": {"cell_A": [[4.179, 5.909, 0.0], [-12.536, 5.909, 0.0], [0.0, 0.0, 38.4]], "symbols": "Ti In N Ti Ti Ti In N Ti Ti Ti In N Ti Ti Ti In N Ti Ti Ti In N Ti Ti Ti In N Ti Ti Ti In N Ti Ti Ti In N Ti Ti Ti In N Ti Ti Ti In N Ti Ti Ti In N Ti Ti Ti In N Ti Ti Ti In N Ti Ti Ti In N Ti Ti Ti In N Ti Ti Ti In N Ti Ti Si Si W W Si W W W W Si Si W W Si W W Si Si W W Si W W W W Si Si W W Si W W Si Si W W Si W W W W Si Si W W Si W W Si Si W W Si W W W W Si Si W W Si W W Si Si W W Si W W W W Si Si W W Si W W Si Si W W Si W W W W Si Si W W Si W W", "substrate_atoms": 80, "positions_from_the_learned_potential_A": [[-8.36, 8.86, 6.85], [-8.36, 5.92, 6.98], [-6.26, 8.87, 7.09], [-6.27, 7.33, 8.31], [-6.27, 10.4, 8.32], [-8.36, 5.91, 9.84], [-8.36, 8.86, 9.86], [-6.27, 5.91, 9.85], [-6.27, 10.35, 11.33], [-6.27, 7.38, 11.33], [-8.36, 8.85, 12.8], [-8.34, 5.93, 12.73], [-6.26, 8.89, 12.79], [-6.18, 7.44, 14.28], [-6.24, 10.39, 14.29], [-8.26, 6.0, 15.47], [-8.34, 9.05, 15.7], [-6.24, 5.9, 15.76], [-5.74, 10.49, 17.1], [-6.57, 7.51, 17.05], [-4.18, 8.86, 6.85], [-4.18, 5.92, 6.98], [-6.26, 2.96, 7.09], [-2.09, 7.33, 8.31], [-6.27, 4.49, 8.32], [-4.19, 5.91, 9.84], [-4.18, 8.86, 9.86], [-2.1, 5.91, 9.85], [-6.27, 4.44, 11.33], [-2.09, 7.38, 11.33], [-4.17, 8.9, 12.82], [-4.18, 5.93, 12.8], [-2.1, 8.86, 12.79], [-2.1, 7.39, 14.29], [-6.18, 4.45, 14.25], [-4.2, 6.0, 16.16], [-4.04, 8.81, 15.79], [-2.14, 5.9, 15.71], [-6.42, 4.49, 17.35], [-1.64, 7.05, 17.43], [-0.0, 2.95, 6.85], [0.0, 0.01, 6.98], [-10.44, 8.87, 7.09], [-10.45, 7.33, 8.31], [2.09, 4.49, 8.32], [4.17, 5.91, 9.84], [0.0, 2.96, 9.86], [-10.45, 5.91, 9.85], [2.09, 4.44, 11.33], [-10.44, 7.38, 11.33], [-0.02, 2.97, 12.78], [0.0, 0.01, 12.83], [2.08, 2.96, 12.77], [-10.5, 7.46, 14.29], [2.11, 4.39, 14.27], [-12.44, 5.9, 16.28], [-0.01, 2.83, 15.75], [-10.35, 6.04, 15.75], [1.71, 4.42, 17.33], [-9.93, 7.49, 17.3], [-4.18, 2.95, 6.85], [0.0, 5.92, 6.98], [-2.08, 2.96, 7.09], [-2.09, 1.42, 8.31], [-2.09, 4.49, 8.32], [-0.01, 5.91, 9.84], [-4.18, 2.96, 9.86], [2.08, 5.91, 9.85], [-2.09, 4.44, 11.33], [-2.09, 1.47, 11.33], [-4.2, 2.93, 12.77], [0.0, 5.9, 12.77], [-2.11, 2.9, 12.8], [-2.07, 1.45, 14.35], [-2.21, 4.43, 14.17], [-0.04, 5.72, 15.58], [-4.28, 2.88, 15.73], [2.12, 5.77, 15.78], [-2.18, 4.18, 16.83], [-2.33, 1.23, 17.21], [0.06, 6.2, 31.55], [-1.34, 8.16, 31.55], [-2.31, 6.0, 30.43], [-4.54, 4.42, 30.43], [-2.04, 3.24, 30.45], [-3.96, 1.88, 29.48], [-0.12, 4.6, 29.48], [-4.13, 6.19, 28.05], [-2.74, 4.22, 28.05], [-1.54, 6.54, 28.09], [-5.32, 3.87, 28.09], [-0.08, 4.63, 26.72], [0.18, 7.76, 26.72], [-2.04, 3.24, 25.79], [-4.55, 4.42, 25.69], [-2.32, 6.0, 25.69], [-1.34, 8.16, 24.67], [0.05, 6.19, 24.67], [-0.92, 4.02, 23.65], [-3.14, 2.45, 23.66], [-3.43, 5.19, 23.56], [-5.4, 3.8, 22.63], [-1.46, 6.59, 22.65], [-2.72, 4.24, 21.24], [-4.12, 6.18, 21.28], [-0.08, 4.6, 21.25], [-3.86, 1.87, 21.28], [-1.48, 6.62, 20.0], [-5.44, 3.79, 19.92], [-3.5, 5.34, 18.76], [-3.4, 2.65, 18.93], [-0.86, 4.16, 18.96], [-6.91, 4.23, 31.55], [-8.31, 6.19, 31.55], [-5.1, 9.94, 30.43], [-7.33, 8.36, 30.43], [-4.82, 7.18, 30.45], [-6.75, 5.82, 29.48], [-2.9, 8.54, 29.48], [-6.91, 10.13, 28.05], [-5.52, 8.16, 28.05], [-8.51, 4.58, 28.09], [-8.11, 7.81, 28.09], [-2.86, 8.57, 26.72], [-6.79, 5.79, 26.72], [-4.82, 7.18, 25.79], [-7.34, 8.36, 25.69], [-5.1, 9.94, 25.69], [-8.31, 6.19, 24.67], [-6.91, 4.22, 24.67], [-3.7, 7.96, 23.68], [-5.93, 6.37, 23.71], [-6.23, 9.15, 23.61], [-8.18, 7.78, 22.65], [-8.45, 4.59, 22.66], [-5.54, 8.14, 21.36], [-6.92, 10.13, 21.34], [-3.0, 8.49, 21.25], [-6.75, 5.84, 21.39], [-8.37, 4.63, 19.86], [-8.24, 7.69, 19.88], [-6.23, 9.06, 19.08], [-5.94, 6.36, 19.13], [-3.8, 8.05, 18.79], [-9.69, 8.17, 31.55], [1.44, 4.22, 31.55], [0.47, 2.06, 30.43], [2.42, 6.39, 30.43], [-7.61, 11.12, 30.45], [-9.53, 9.76, 29.48], [-9.86, 6.57, 29.48], [-1.34, 2.26, 28.05], [0.05, 0.28, 28.05], [1.24, 2.61, 28.09], [1.64, 5.84, 28.09], [-9.83, 6.6, 26.72], [-9.57, 9.73, 26.72], [-7.61, 11.12, 25.79], [2.41, 6.39, 25.69], [0.47, 2.06, 25.69], [1.44, 4.22, 24.67], [-9.7, 8.16, 24.67], [-10.69, 6.01, 23.7], [-8.75, 10.34, 23.65], [-0.64, 1.3, 23.54], [1.6, 5.81, 22.65], [1.32, 2.69, 22.6], [0.02, 0.28, 21.23], [-1.32, 2.27, 21.17], [-9.9, 6.55, 21.38], [-9.49, 9.81, 21.18], [1.34, 2.72, 19.81], [1.62, 5.88, 19.77], [-0.38, 1.19, 18.78], [-8.61, 10.16, 18.74], [-10.64, 5.91, 19.13]], "relaxed_positions_A": [[-8.36, 8.86, 6.85], [-8.36, 5.92, 6.98], [-6.26, 8.87, 7.09], [-6.27, 7.33, 8.31], [-6.27, 10.4, 8.32], [-8.36, 5.91, 9.84], [-8.36, 8.86, 9.86], [-6.27, 5.91, 9.85], [-6.27, 10.35, 11.33], [-6.27, 7.38, 11.33], [-8.35, 8.82, 12.81], [-8.34, 5.93, 12.75], [-6.26, 8.89, 12.82], [-6.11, 7.43, 14.29], [-6.32, 10.4, 14.26], [-8.28, 5.97, 15.46], [-8.33, 9.03, 15.76], [-6.25, 5.92, 15.79], [-5.78, 10.49, 17.15], [-6.56, 7.49, 17.13], [-4.18, 8.86, 6.85], [-4.18, 5.92, 6.98], [-6.26, 2.96, 7.09], [-2.09, 7.33, 8.31], [-6.27, 4.49, 8.32], [-4.19, 5.91, 9.84], [-4.18, 8.86, 9.86], [-2.1, 5.91, 9.85], [-6.27, 4.44, 11.33], [-2.09, 7.38, 11.33], [-4.16, 8.96, 12.83], [-4.18, 5.94, 12.78], [-2.09, 8.88, 12.83], [-2.15, 7.37, 14.3], [-6.07, 4.45, 14.31], [-4.19, 6.04, 16.34], [-4.06, 8.82, 15.83], [-2.14, 5.92, 15.77], [-6.58, 4.54, 17.37], [-1.64, 7.05, 17.49], [-0.0, 2.95, 6.85], [0.0, 0.01, 6.98], [-10.44, 8.87, 7.09], [-10.45, 7.33, 8.31], [2.09, 4.49, 8.32], [4.17, 5.91, 9.84], [0.0, 2.96, 9.86], [-10.45, 5.91, 9.85], [2.09, 4.44, 11.33], [-10.44, 7.38, 11.33], [-0.02, 3.02, 12.83], [-0.01, 0.01, 12.83], [2.08, 2.95, 12.81], [-10.58, 7.45, 14.33], [2.17, 4.42, 14.3], [-12.45, 5.89, 16.39], [-0.02, 2.83, 15.88], [-10.37, 6.0, 15.77], [1.78, 4.41, 17.38], [-9.97, 7.46, 17.3], [-4.18, 2.95, 6.85], [0.0, 5.92, 6.98], [-2.08, 2.96, 7.09], [-2.09, 1.42, 8.31], [-2.09, 4.49, 8.32], [-0.01, 5.91, 9.84], [-4.18, 2.96, 9.86], [2.08, 5.91, 9.85], [-2.09, 4.44, 11.33], [-2.09, 1.47, 11.33], [-4.19, 2.9, 12.77], [-0.0, 5.9, 12.8], [-2.11, 2.92, 12.83], [-2.03, 1.46, 14.36], [-2.29, 4.43, 14.24], [-0.05, 5.71, 15.57], [-4.3, 2.86, 15.81], [2.1, 5.78, 15.82], [-2.18, 4.21, 16.88], [-2.4, 1.23, 17.21], [0.1, 6.21, 31.64], [-1.3, 8.18, 31.63], [-2.27, 6.01, 30.52], [-4.5, 4.44, 30.51], [-1.99, 3.26, 30.54], [-3.92, 1.9, 29.56], [-0.07, 4.61, 29.56], [-4.08, 6.21, 28.14], [-2.69, 4.24, 28.14], [-1.5, 6.56, 28.17], [-5.28, 3.89, 28.17], [-0.03, 4.64, 26.8], [0.22, 7.78, 26.8], [-2.0, 3.26, 25.87], [-4.51, 4.43, 25.77], [-2.27, 6.02, 25.77], [-1.3, 8.18, 24.76], [0.09, 6.21, 24.76], [-0.88, 4.05, 23.74], [-3.1, 2.47, 23.74], [-3.39, 5.21, 23.65], [-5.37, 3.83, 22.68], [-1.43, 6.61, 22.72], [-2.66, 4.27, 21.33], [-4.06, 6.2, 21.36], [-0.07, 4.59, 21.33], [-3.82, 1.91, 21.4], [-1.4, 6.7, 20.08], [-5.4, 3.74, 19.92], [-3.42, 5.35, 18.87], [-3.12, 2.66, 19.14], [-0.78, 4.17, 18.99], [-6.87, 4.24, 31.64], [-8.26, 6.21, 31.63], [-5.05, 9.95, 30.52], [-7.28, 8.38, 30.51], [-4.78, 7.2, 30.54], [-6.7, 5.84, 29.56], [-2.86, 8.55, 29.56], [-6.87, 10.15, 28.14], [-5.48, 8.18, 28.14], [-8.46, 4.59, 28.17], [-8.06, 7.82, 28.17], [-2.82, 8.58, 26.8], [-6.74, 5.81, 26.8], [-4.78, 7.2, 25.87], [-7.29, 8.37, 25.77], [-5.06, 9.95, 25.77], [-8.26, 6.21, 24.76], [-6.87, 4.24, 24.76], [-3.66, 7.99, 23.75], [-5.88, 6.4, 23.78], [-6.18, 9.16, 23.69], [-8.14, 7.79, 22.7], [-8.41, 4.61, 22.7], [-5.5, 8.15, 21.42], [-6.88, 10.14, 21.41], [-2.97, 8.53, 21.3], [-6.68, 5.84, 21.45], [-8.31, 4.69, 19.88], [-8.24, 7.66, 19.95], [-6.19, 9.05, 19.14], [-5.9, 6.31, 19.19], [-3.77, 8.05, 18.85], [-9.65, 8.18, 31.64], [1.49, 4.24, 31.63], [0.52, 2.07, 30.52], [2.47, 6.41, 30.51], [-7.56, 11.14, 30.54], [-9.49, 9.78, 29.56], [-9.82, 6.58, 29.56], [-1.3, 2.27, 28.14], [0.09, 0.3, 28.14], [1.29, 2.62, 28.17], [1.69, 5.86, 28.17], [-9.78, 6.61, 26.8], [-9.53, 9.75, 26.8], [-7.57, 11.14, 25.87], [2.46, 6.4, 25.77], [0.51, 2.08, 25.77], [1.49, 4.24, 24.76], [-9.66, 8.18, 24.76], [-10.66, 6.02, 23.76], [-8.7, 10.34, 23.73], [-0.6, 1.28, 23.64], [1.62, 5.82, 22.68], [1.36, 2.67, 22.68], [0.03, 0.28, 21.3], [-1.27, 2.29, 21.33], [-9.9, 6.56, 21.44], [-9.45, 9.81, 21.26], [1.42, 2.72, 19.85], [1.56, 5.88, 19.84], [-0.45, 1.24, 18.84], [-8.57, 10.11, 18.85], [-10.65, 5.93, 19.2]], "largest_force_eV_per_A": 0.041}, "run_times": ["structure search with the learned potential PET-MAD and D3 (176 atoms): 832 s on 16 vCPUs (AMD EPYC).", "r²SCAN+rVV10 relaxation of a slab in our DFT code, 7 runs (80 to 176 atoms): 65 to 771 s each on 16 vCPUs (AMD EPYC, Intel Xeon).", "r²SCAN+rVV10 single point of a slab in our DFT code, 3 runs (176 atoms): 325 to 335 s each on 60 vCPUs (AMD EPYC, Intel Xeon).", "r²SCAN+rVV10 single point of a slab in our DFT code, 4 runs (80 to 96 atoms): 168 to 241 s each on 16 vCPUs (AMD EPYC, Intel Xeon)."]}